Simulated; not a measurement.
{"formula": "Co3Ni2Rh", "space_group": "Fddd", "property": "Bader charges", "method": {"name": "r²SCAN, with Bader's analysis of the density", "program": "our DFT code", "known_error": "In our tests on over 100 crystals, our DFT code's and VASP's mean charges of an element differed by 0.01 e in the median, and by about 0.3 e at most, in perchlorates, where our DFT code's match a calculation with all the electrons."}, "notes": ["A Bader charge is not an oxidation state: in a salt it's usually smaller, and in an alloy it also counts how the atoms share the space.", "Our own script averages the atoms' charges, and gives any maximum of the density on a bond between two like atoms of a non-metal or metalloid to those atoms.", "Electrons between the atoms, as in an electride, count as an atom's unless the density has a maximum there.", "The remaining notes are on the crystal's structure and ground state.", "r²SCAN puts the magnetic metals Cr, Fe and Co too low in energy beside many of their compounds, so one that has been made can seem unstable, most of all where that element is among its competing phases.", "r²SCAN can give a metal moments that are too large, or that the real one lacks, and can choose the wrong order."], "caution": "The crystal's structure or ground state is in some doubt; see the notes after the results.", "values": {"mean_charges_e": {"Co": 0.21, "Ni": -0.07, "Rh": -0.49}, "mean_basin_volumes_Å3": {"Co": 10.5, "Ni": 10.9, "Rh": 14.7}}, "structure": {"origin_choice": 2, "cell": {"a": 5.12, "b": 6.932, "c": 15.343}, "sites": [["Co", "8a", 0.125, 0.125, 0.125], ["Co", "16g", 0.125, 0.125, 0.4572], ["Ni", "16g", 0.125, 0.125, 0.2881], ["Rh", "8b", 0.125, 0.125, 0.625]], "relaxed_in": "r²SCAN", "starting_structure": "a calculated one from the Alexandria database"}, "ground_state": {"method": "r²SCAN", "program": "our DFT code", "energy_above_hull_meV_per_atom": 30, "magnetic_order": "ferromagnetic"}, "notes_on_the_results": {"notes": ["The remaining notes are on the crystal's structure and ground state.", "The ground state leaves out spin–orbit coupling, which is strong on Rh, and can change or remove the moments, and with them the order and any gap."]}, "run_times": {"this_property": ["Our DFT code, r²SCAN single point with Bader charges (12 atoms, 720 k-points, spin-polarised): 2.0 min on 16 vCPUs (Intel Xeon)."]}}